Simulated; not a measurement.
{"formula": "Fe3Pt", "space_group": "Pm-3m", "property": "relaxed structure and ground state", "method": {"name": "r²SCAN", "program": "VASP 6.6.1", "in_general": "The crystal is relaxed with density functional theory in VASP, a plane-wave PAW code, using r²SCAN, a meta-GGA functional, with spin. DFT starts from a learned potential's guess (PET-MAD or PET-OMat) where that lies near the starting structure, and from the starting structure too where the guess goes far. A few collinear magnetic orders are tried wherever a moment survives, and the relaxation keeps the starting symmetry unless such an order lowers it. All this is at 0 K, for perfectly ordered crystals, without zero-point energy, spin–orbit coupling, a Hubbard U or long-range dispersion forces. VASP gives the energies, forces and stresses, and our own optimiser moves the atoms and the cell, with the stress corrected for the finite cutoff.", "caveats": ["In our tests r²SCAN made most magnetic metals' net moments too large, a few by over half. A weak moment can be several times too large, and even a large one may not be real.", "r²SCAN puts the magnetic metals Cr, Fe and Co too low in energy beside many of their compounds, so one that has been made can seem unstable, most of all where that element is among its competing phases. In our tests, the formation energies of CoSb, Co₂P, Zr₂Co, HfCo₂, FeGe, FeSi and Cr₃Si lay about 0.1 to 0.2 eV per atom above measured ones, but those of Pt's alloys with Cr or Fe (CrPt₃, FePt, FePt₃ and Fe₃Pt) lay about as far below."]}, "notes": ["r²SCAN puts the magnetic metals Cr, Fe and Co too low in energy beside many of their compounds, so one that has been made can seem unstable, most of all where that element is among its competing phases. In our tests, the formation energies of CoSb, Co₂P, Zr₂Co, HfCo₂, FeGe, FeSi and Cr₃Si lay about 0.1 to 0.2 eV per atom above measured ones, but those of Pt's alloys with Cr or Fe (CrPt₃, FePt, FePt₃ and Fe₃Pt) lay about as far below.", "In our tests r²SCAN made most magnetic metals' net moments too large, a few by over half. A weak moment can be several times too large, and even a large one may not be real."], "values": {"volume_Å3_per_atom": 13.14, "density_g_per_cm3": 11.46, "formation_energy_eV_per_atom": -0.153, "cohesive_energy_eV_per_atom": 5.06, "band_gap_eV": 0.0, "magnetic_order": "ferromagnetic", "net_spin_moment_μB_per_formula_unit": 9.41, "largest_atomic_spin_moment_μB": 3.13}, "structure": {"cell": {"a": 3.745}, "sites": [["Fe", "3c", 0, 0.5, 0.5], ["Pt", "1a", 0, 0, 0]], "relaxed_in": "r²SCAN", "starting_structure": "a measured one from the Crystallography Open Database", "before_relaxation": {"space_group": "Pm-3m", "cell": {"a": 3.73}, "sites": [["Fe", "3c", 0, 0.5, 0.5], ["Pt", "1a", 0, 0, 0]]}}, "measured": ["Measured at an unlisted temperature: a = 3.730 Å (Buschow et al., Journal of Magnetism and Magnetic Materials 38, 1, 1983; COD 1523353). The relaxed volume is 1.2% larger."], "notes_on_the_results": {"notes": ["Relaxed Fe₃Pt: space group Pm-3m, 4 atoms in the primitive cell, 13.14 Å³ per atom, 11.46 g/cm³", "Neighbours: Fe has 8 Fe at 2.65 Å and 4 Pt at 2.65 Å [cuboctahedron]. Pt has 12 Fe at 2.65 Å [cuboctahedron]. The shortest Pt–Pt distance is 3.75 Å.", "Formation energy: −0.153 eV per atom, from ferromagnetic bcc Fe (space group Im-3m) and fcc Pt (space group Fm-3m).", "Cohesive energy: 5.06 eV per atom, from free atoms. The elements' own are Fe 4.66, Pt 5.65. These all leave out spin–orbit coupling, which usually lowers a free atom's energy more than a bound one's, and so would probably lower the crystal's cohesive energy by up to about 0.18 eV per atom.", "Magnetism: ferromagnetic, with a net moment of 9.41 μB per formula unit (μ₀M = 2.087 T). The moments within atomic spheres, whose radii are about 0.4 of each atom's shortest bond and so grow with it, are Fe 3.13, Pt 0.39 μB.", "This is the lowest state found from nine collinear starts. On the structure relaxed from parallel spins, rougher runs with fewer k-points give the states these energies in meV per Fe, by the share of Fe–Fe pairs that are opposed: parallel, 0; 1/3 at 2.65 Å and 1/3 at 3.74 Å, +128; 1/4 at 2.65 Å and half at 3.74 Å, +141; half at 2.65 Å and 2/3 at 3.74 Å, +188. With each relaxed and with the full k-points, the best other state lies 116 meV per Fe higher. The list leaves out further states, from +190 up.", "Band gap (r²SCAN): none, so it is a metal. The density of states at the Fermi level, averaged over about 0.1 eV, is 0.94 per eV per atom. Its spin polarisation is 77%, in favour of the minority spin."]}, "run_times": {"this_calculation": ["VASP, r²SCAN single point, 10 runs (light settings): from 32 s (4 atoms, 5×5×5 k-mesh, spin-polarised) to 11 min (8 atoms, 250 k-points, spin-polarised) on 4 vCPUs (AMD EPYC), summing to 44 min.", "VASP, r²SCAN single point, 2 runs (spin-polarised): 7.6 min (16 atoms, 108 k-points, light settings) and 10 min (8 atoms, 432 k-points) on 16 vCPUs.", "The learned potential PET-OMat, finite-difference Hessian to precondition DFT's relaxation, 5 runs: from 6 s to 11 s (both of those: 4 atoms) on 4 vCPUs (AMD EPYC), summing to 41 s.", "VASP, r²SCAN relaxation (4 atoms, 500 k-points, spin-polarised, 3 steps): 4.5 min on 4 vCPUs (AMD EPYC).", "VASP, r²SCAN relaxation, 4 runs (spin-polarised): from 8.6 min (4 atoms, 2,048 k-points, 3 steps) to 41 min (8 atoms, 192 k-points, 4 steps) on 16 vCPUs (AMD EPYC), summing to 1.8 h.", "VASP, r²SCAN single point with band energies (4 atoms, 2,048 k-points, bands at 85 k-points, spin-polarised): 2.5 min on 16 vCPUs (AMD EPYC).", "Together these used 37 vCPU-hours."]}}